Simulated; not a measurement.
{"formula": "BaMo(PO4)2", "space_group": "P-3", "property": "electric field gradients and quadrupole couplings", "method": {"name": "r²SCAN+U (U = 2.7 eV on Mo)", "program": "dft", "known_error": "In our tests on 74 crystals, none a known magnet or with a U, 83 quadrupole couplings lay typically 10% from the measured ones, but small ones can be far off, and in four salts with nearly degenerate d orbitals Fe's Mössbauer splittings were mostly 1.6 to 3 times too large."}, "notes": ["The gradients are for atoms at rest. Vzz is the tensor's principal value of largest size. A coupling is the size of eQVzz/h, for the isotope's tabulated quadrupole moment Q (Stone, IAEA, INDC(NDS)-0833, 2021). A site's number counts its element's sites in the structure's order.", "The gradients are those of the magnetic state, whose order, uneven filling of the orbitals or slight distortion can give a site a gradient or an asymmetry that the structure's symmetry forbids. Where it makes a site's atoms differ, the largest is given. An NQR line leaves out the hyperfine field of that order, which would split it.", "The remaining notes are on the crystal's structure and ground state.", "The gap in r²SCAN+U may be too narrow, but a U on Mo or W can also open a gap in a crystal that is really a metal.", "r²SCAN+U can choose the wrong magnetic order, or give one to a crystal that really has none."], "caution": "The crystal's structure or ground state is in some doubt; see the notes after the results.", "values": {"sites": {"Ba": {"Vzz_1e21_V_per_m2": 9.53, "asymmetry": 0.0, "isotope": "137Ba", "quadrupole_coupling_size_MHz": 54.4, "highest_NQR_line_MHz": 27.2}, "Mo": {"Vzz_1e21_V_per_m2": 14.1, "asymmetry": 0.0, "isotope": "95Mo", "quadrupole_coupling_size_MHz": 7.49, "highest_NQR_line_MHz": 2.25}, "P": {"Vzz_1e21_V_per_m2": -2.55, "asymmetry": 0.0}, "O1": {"Vzz_1e21_V_per_m2": 7.39, "asymmetry": 0.0, "Vzz_axis": "along c (towards a neighbouring P)", "isotope": "17O", "quadrupole_coupling_size_MHz": 4.58, "highest_NQR_line_MHz": 1.37}, "O2": {"Vzz_1e21_V_per_m2": 9.42, "asymmetry": 0.19, "Vzz_axis": "towards a neighbouring P", "isotope": "17O", "quadrupole_coupling_size_MHz": 5.83, "highest_NQR_line_MHz": 1.74}}}, "structure": {"cell": {"a": 4.908, "c": 7.824}, "sites": [["Ba", "1a", 0, 0, 0], ["Mo", "1b", 0, 0, 0.5], ["P", "2d", "1/3", "2/3", 0.2739], ["O", "2d", "1/3", "2/3", 0.0805], ["O", "6g", 0.0619, 0.3487, 0.339]], "relaxed_in": "r²SCAN+U (U = 2.7 eV on Mo)", "starting_structure": "a calculated one from the Alexandria database"}, "ground_state": {"method": "r²SCAN+U", "program": "dft", "energy_above_hull_meV_per_atom": 6, "magnetic_order": "ferromagnetic", "kind_of_order_is_decided_in_this_method": false}, "notes_on_the_results": {"notes": ["By Löwdin's projections, O1's p orbital along the axis of Vzz holds 1.56 electrons, and the two across it 1.75 each on average; O2's p orbital along the axis of Vzz holds 1.54 electrons, and the two across it 1.77 each on average. These counts move charge from anions to cations, so they compare only between sites with like neighbours, and to about 0.03 electron. In our tests such counts followed large changes of a gradient, but not always those of about 10%.", "The remaining notes are on the crystal's structure and ground state.", "The crystal lies 6 meV per atom above another structure of this formula, one from the Materials Project in space group P-1.", "The magnetic order is undecided, since the lowest states are too close to rank with confidence.", "The electrons with a U may settle in several states, and this is the lowest that a search found in this cell."]}, "run_times": {"this_property": ["r²SCAN+U single point with electric field gradients (12 atoms, 288 k-points, spin-polarised): 16 s on 16 vCPUs (AMD EPYC).", "r²SCAN+U single point (12 atoms, 288 k-points, spin-polarised): 17 s on 16 vCPUs (AMD EPYC).", "Together these used 8.8 vCPU-minutes."]}}